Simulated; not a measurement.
{"formula": "C22H34CoN2O20Zn", "space_group": "P-1", "property": "electric field gradients and quadrupole couplings", "method": {"name": "r²SCAN+U+rVV10 (U = 2.3 eV on Co)", "program": "dft", "known_error": "In our tests on 74 crystals, none a known magnet or with a U, 83 quadrupole couplings lay typically 10% from the measured ones, but small ones can be far off, and in four salts with nearly degenerate d orbitals Fe's Mössbauer splittings were mostly 1.6 to 3 times too large."}, "notes": ["The gradients are for atoms at rest. Vzz is the tensor's principal value of largest size. A coupling is the size of eQVzz/h, for the isotope's tabulated quadrupole moment Q (Stone, IAEA, INDC(NDS)-0833, 2021). A site's number counts its element's sites in the structure's order.", "The gradients are those of the magnetic state, whose order, uneven filling of the orbitals or slight distortion can give a site a gradient or an asymmetry that the structure's symmetry forbids. Where it makes a site's atoms differ, the largest is given. An NQR line leaves out the hyperfine field of that order, which would split it.", "Our tests had no ²H, and no ¹⁴N in a molecule. Where water or a CH₃, NH₃ or NH₄ group turns, a measured coupling is an average, and can be far smaller.", "The remaining notes are on the crystal's structure and ground state.", "In our tests on oxides, the gap in r²SCAN with a U missed measured ones by 0.5 eV on average, and was about as often too wide as too narrow.", "r²SCAN+U+rVV10 can choose the wrong magnetic order, or give one to a crystal that really has none."], "caution": "Some of these results are doubtful; see the notes after them.", "values": {"sites": {"N": {"Vzz_1e21_V_per_m2": -3.0, "asymmetry": 0.9, "isotope": "14N", "quadrupole_coupling_size_MHz": 1.48, "highest_NQR_line_MHz": 1.44}, "H1": {"Vzz_1e21_V_per_m2": 2.41, "asymmetry": 0.05, "isotope": "2H", "quadrupole_coupling_size_MHz": 0.167, "highest_NQR_line_MHz": 0.127}, "H2": {"Vzz_1e21_V_per_m2": 2.65, "asymmetry": 0.04, "isotope": "2H", "quadrupole_coupling_size_MHz": 0.183, "highest_NQR_line_MHz": 0.139}, "H3": {"Vzz_1e21_V_per_m2": 2.98, "asymmetry": 0.02, "isotope": "2H", "quadrupole_coupling_size_MHz": 0.206, "highest_NQR_line_MHz": 0.155}, "H4": {"Vzz_1e21_V_per_m2": 2.69, "asymmetry": 0.08, "isotope": "2H", "quadrupole_coupling_size_MHz": 0.186, "highest_NQR_line_MHz": 0.143}, "H5": {"Vzz_1e21_V_per_m2": 2.1, "asymmetry": 0.04, "isotope": "2H", "quadrupole_coupling_size_MHz": 0.145, "highest_NQR_line_MHz": 0.11}, "H6": {"Vzz_1e21_V_per_m2": 2.7, "asymmetry": 0.06, "isotope": "2H", "quadrupole_coupling_size_MHz": 0.187, "highest_NQR_line_MHz": 0.143}, "H7": {"Vzz_1e21_V_per_m2": 3.25, "asymmetry": 0.11, "isotope": "2H", "quadrupole_coupling_size_MHz": 0.224, "highest_NQR_line_MHz": 0.175}, "H8": {"Vzz_1e21_V_per_m2": 2.61, "asymmetry": 0.07, "isotope": "2H", "quadrupole_coupling_size_MHz": 0.181, "highest_NQR_line_MHz": 0.138}, "H9": {"Vzz_1e21_V_per_m2": 2.8, "asymmetry": 0.14, "isotope": "2H", "quadrupole_coupling_size_MHz": 0.193, "highest_NQR_line_MHz": 0.152}, "H10": {"Vzz_1e21_V_per_m2": 2.86, "asymmetry": 0.1, "isotope": "2H", "quadrupole_coupling_size_MHz": 0.198, "highest_NQR_line_MHz": 0.153}, "H11": {"Vzz_1e21_V_per_m2": 2.97, "asymmetry": 0.14, "isotope": "2H", "quadrupole_coupling_size_MHz": 0.205, "highest_NQR_line_MHz": 0.161}, "H12": {"Vzz_1e21_V_per_m2": 2.78, "asymmetry": 0.1, "isotope": "2H", "quadrupole_coupling_size_MHz": 0.192, "highest_NQR_line_MHz": 0.149}, "H13": {"Vzz_1e21_V_per_m2": 3.12, "asymmetry": 0.11, "isotope": "2H", "quadrupole_coupling_size_MHz": 0.215, "highest_NQR_line_MHz": 0.168}, "H14": {"Vzz_1e21_V_per_m2": 2.86, "asymmetry": 0.04, "isotope": "2H", "quadrupole_coupling_size_MHz": 0.198, "highest_NQR_line_MHz": 0.15}, "H15": {"Vzz_1e21_V_per_m2": 2.9, "asymmetry": 0.03, "isotope": "2H", "quadrupole_coupling_size_MHz": 0.201, "highest_NQR_line_MHz": 0.152}, "H16": {"Vzz_1e21_V_per_m2": 3.37, "asymmetry": 0.14, "isotope": "2H", "quadrupole_coupling_size_MHz": 0.233, "highest_NQR_line_MHz": 0.183}, "H17": {"Vzz_1e21_V_per_m2": 3.71, "asymmetry": 0.12, "isotope": "2H", "quadrupole_coupling_size_MHz": 0.257, "highest_NQR_line_MHz": 0.2}, "Zn": {"Vzz_1e21_V_per_m2": -1.38, "asymmetry": 0.94, "isotope": "67Zn", "quadrupole_coupling_size_MHz": 4.09, "highest_NQR_line_MHz": 1.09}, "Co": {"Vzz_1e21_V_per_m2": -10.4, "asymmetry": 0.67, "Vzz_axis": "at 89° to its shortest bond (to O)", "isotope": "59Co", "quadrupole_coupling_size_MHz": 106, "highest_NQR_line_MHz": 21.6}, "C1": {"Vzz_1e21_V_per_m2": 3.54, "asymmetry": 0.36}, "C2": {"Vzz_1e21_V_per_m2": 3.47, "asymmetry": 0.33}, "C3": {"Vzz_1e21_V_per_m2": 3.67, "asymmetry": 0.42}, "C4": {"Vzz_1e21_V_per_m2": 3.95, "asymmetry": 0.04}, "C5": {"Vzz_1e21_V_per_m2": 2.17, "asymmetry": 0.59}, "C6": {"Vzz_1e21_V_per_m2": 3.75, "asymmetry": 0.37}, "C7": {"Vzz_1e21_V_per_m2": 2.31, "asymmetry": 0.46}, "C8": {"Vzz_1e21_V_per_m2": 3.91, "asymmetry": 0.08}, "C9": {"Vzz_1e21_V_per_m2": 3.8, "asymmetry": 0.01}, "C10": {"Vzz_1e21_V_per_m2": 2.33, "asymmetry": 0.4}, "C11": {"Vzz_1e21_V_per_m2": 3.79, "asymmetry": 0.31}, "O1": {"Vzz_1e21_V_per_m2": -10.5, "asymmetry": 0.74, "isotope": "17O", "quadrupole_coupling_size_MHz": 6.49, "highest_NQR_line_MHz": 1.79}, "O2": {"Vzz_1e21_V_per_m2": -11.7, "asymmetry": 0.73, "isotope": "17O", "quadrupole_coupling_size_MHz": 7.25, "highest_NQR_line_MHz": 2.0}, "O3": {"Vzz_1e21_V_per_m2": -9.81, "asymmetry": 0.95, "isotope": "17O", "quadrupole_coupling_size_MHz": 6.08, "highest_NQR_line_MHz": 1.62}, "O4": {"Vzz_1e21_V_per_m2": -13.1, "asymmetry": 0.68, "isotope": "17O", "quadrupole_coupling_size_MHz": 8.13, "highest_NQR_line_MHz": 2.27}, "O5": {"Vzz_1e21_V_per_m2": -10.9, "asymmetry": 0.88, "isotope": "17O", "quadrupole_coupling_size_MHz": 6.73, "highest_NQR_line_MHz": 1.81}, "O6": {"Vzz_1e21_V_per_m2": -10.9, "asymmetry": 0.72, "isotope": "17O", "quadrupole_coupling_size_MHz": 6.77, "highest_NQR_line_MHz": 1.87}, "O7": {"Vzz_1e21_V_per_m2": -12.3, "asymmetry": 0.68, "isotope": "17O", "quadrupole_coupling_size_MHz": 7.59, "highest_NQR_line_MHz": 2.12}, "O8": {"Vzz_1e21_V_per_m2": -12.9, "asymmetry": 0.57, "isotope": "17O", "quadrupole_coupling_size_MHz": 8.0, "highest_NQR_line_MHz": 2.27}, "O9": {"Vzz_1e21_V_per_m2": -12.9, "asymmetry": 0.86, "isotope": "17O", "quadrupole_coupling_size_MHz": 7.98, "highest_NQR_line_MHz": 2.16}, "O10": {"Vzz_1e21_V_per_m2": -13.3, "asymmetry": 0.58, "isotope": "17O", "quadrupole_coupling_size_MHz": 8.2, "highest_NQR_line_MHz": 2.33}}}, "structure": {"cell": {"a": 7.009, "b": 10.473, "c": 10.41, "alpha": 111.1, "beta": 90.11, "gamma": 102.24}, "sites": [["N", "2i", 0.0189, 0.0188, 0.6435], ["H", "2i", 0.0404, 1.0059, 0.2745], ["H", "2i", 0.0883, 0.1899, 0.4916], ["H", "2i", 0.0857, 0.3238, 0.8329], ["H", "2i", 0.1346, 0.8215, 0.3277], ["H", "2i", 0.156, 0.0893, 0.6787], ["H", "2i", 0.1583, 0.85, 0.5763], ["H", "2i", 0.1632, 0.8074, 0.7957], ["H", "2i", 0.2633, 0.9942, 0.4335], ["H", "2i", 0.2635, 0.4049, 0.3325], ["H", "2i", 0.2676, 0.146, 0.1817], ["H", "2i", 0.2895, 0.9653, 0.8325], ["H", "2i", 0.3189, 0.398, 0.4757], ["H", "2i", 0.3255, -0.0036, 0.1524], ["H", "2i", 0.33, 0.7644, 0.9448], ["H", "2i", 0.4095, 0.5604, 0.2243], ["H", "2i", 0.4377, 0.2701, 0.5904], ["H", "2i", 0.4281, 0.6317, 0.4734], ["Zn", "1a", 0, 0, 0], ["Co", "1g", 0, 0.5, 0.5], ["C", "2i", 0.05, 0.8885, 0.5341], ["C", "2i", 0.1215, 0.919, 0.4091], ["C", "2i", 0.1201, 0.5301, 0.7358], ["C", "2i", 0.1664, 0.423, 0.9066], ["C", "2i", 0.1977, 0.5426, 0.8736], ["C", "2i", 0.207, 0.2975, 0.064], ["C", "2i", 0.2392, 0.4292, 0.0335], ["C", "2i", 0.3019, 0.6705, 0.9694], ["C", "2i", 0.346, 0.5566, 0.1278], ["C", "2i", 0.3771, 0.6779, 0.0966], ["C", "2i", 0.4937, 0.1867, 0.8082], ["O", "2i", 0.0239, 0.4125, 0.6524], ["O", "2i", 0.1095, 0.1863, 0.9725], ["O", "2i", 0.1505, 0.6359, 0.6993], ["O", "2i", 0.161, 0.9074, 0.8389], ["O", "2i", 0.216, 0.0441, 0.1622], ["O", "2i", 0.2599, 0.4541, 0.4338], ["O", "2i", 0.2807, 0.304, 0.1778], ["O", "2i", 0.3893, 0.1895, 0.7105], ["O", "2i", 0.4499, 0.2974, 0.5095], ["O", "2i", 0.4913, 0.0773, 0.8337]], "relaxed_in": "r²SCAN+U+rVV10 (U = 2.3 eV on Co)", "starting_structure": "a measured one from the Crystallography Open Database"}, "ground_state": {"method": "r²SCAN+U+rVV10", "program": "dft", "energy_above_hull_meV_per_atom": 106, "magnetic_order": "ferromagnetic", "kind_of_order_is_decided_in_this_method": false}, "notes_on_the_results": {"notes": ["By Löwdin's projections, Co's d orbitals hold 7.23 electrons, and dxy + dx²−y² − (dxz + dyz)/2 − dz² is −0.31, with z along the axis of Vzz. These counts move charge from anions to cations, so they compare only between sites with like neighbours, and to about 0.03 electron. A positive imbalance makes Vzz more positive, but uneven p orbitals, which aren't counted, often outweigh it.", "Where the asymmetry is near 1, Vzz's sign and axis say little.", "The remaining notes are on the crystal's structure and ground state.", "Its volume ends 5% smaller than in the measured structure from which it began. The calculation leaves out thermal and zero-point expansion.", "The magnetic order is undecided, since the lowest states are too close to rank with confidence. The spins lie 7.0 Å or more apart and hardly couple, so they would be paramagnetic at all but the lowest temperatures.", "The electrons with a U may settle in several states, and this is the lowest that a search found in this cell."]}, "run_times": {"this_property": ["r²SCAN+U+rVV10 single point with electric field gradients (80 atoms, 72 k-points, spin-polarised): 3.2 min on 16 vCPUs (AMD EPYC).", "r²SCAN+U+rVV10 single point (80 atoms, 72 k-points, spin-polarised): 4.0 min on 16 vCPUs (AMD EPYC).", "Together these used 1.9 vCPU-hours."]}}